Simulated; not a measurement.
{"property": "binding energies and charge levels of a defect pair", "host": "4H-SiC", "formula": "SiC", "space_group": "P6_3mc", "defect": "Si on a site of C next to an interstitial O", "symbol": "Si_C–O_i", "method": "The defects' values and the gaps are calculated by DFT, and not measured. The main ones are the hybrid HSE06's, with r²SCAN's beside them where those were obtained. The program is the DFT code, a plane-wave PAW code, at 420 eV, with one mean-value k-point in each supercell. In every functional the cell is held at r²SCAN's lattice, and the host's sites and the distances between them are r²SCAN's. At each charge r²SCAN relaxed many starts in the small cell (sites, bonds made or broken, spins and random moves), and the best of those in the main cell. HSE06 then relaxed the best few at the charges that might be stable, with further starts where a carrier might settle on one atom. In the main cell the lowest states' energies add r²SCAN's change from that k-point to a 2×2×2 mesh. Charged cells have Kumagai and Oba's correction (Phys. Rev. B 89, 195205), by our own code, with the static permittivity. Band edges are the perfect crystal's in the same functional, a hybrid's from a coarse mesh plus r²SCAN's change to a fine one, and they aren't shifted to the measured gap. As a check of the size, r²SCAN's lowest structures were relaxed again in the large cell. There is no spin–orbit coupling, dispersion term or vibrational energy. Each run's spin is collinear and fixed. Open shells with no net spin were tried only on dangling bonds in a covalent crystal, or where some moments had turned over by themselves. Holes on separate anions were mostly tried only with parallel spins, so their net spin is undecided.", "known_error": "Against 60 measured levels of pairs, most of them in Si and none a deep one in an oxide, this method's HSE06 missed by 0.09 eV on average and by at most 0.42, so close levels or spins may be in the wrong order, and 14 of the 60 came out metastable or at or beyond a band's edge. Against 18 measured binding energies HSE06 missed by 0.21 eV on average and by at most 0.74, nearly always binding too strongly. Other functionals' values weren't checked against measurements. Levels in wide-gap oxides and nitrides are probably less sure, since they move with the share of exact exchange. The large cell moved about 95% of r²SCAN's levels and bindings by 0.09 eV or less, though it tends to move a layered host's further. Searching 61 defects again, with three times the random moves, found a lower state in HSE06 for 5 of them, by 0.2 to 0.5 eV, and at 7 of 183 stable charges.", "definitions": "The two parts are nearest neighbours of their kinds of site, and an interstitial lies beside its partner or on an atom beside it. A binding energy is the separate parts' energy less the pair's, so it's positive where they attract. At a fixed charge the parts share it in the cheapest way that their counted states allow, which may leave a hole (h⁺) or an electron (e⁻) to the crystal. At a given Fermi level each has its own stable charge, and electrons come and go at that level. A neutral defect is the lowest of its neutral state and its charged ones with their carriers given to the crystal, at the band's edge or self-trapped. Each charge has the lowest sites, shape and spin that were found for it, so a level may join states on unlike sites. Levels are thermodynamic. Stable charges, structures and unlabelled values are HSE06's. A level at or just beyond an edge is of a localised state, and may lie inside the real gap, above all where HSE06's is too narrow. Another functional's values are for the same charges, from its own valence band, and may lie outside its own gap. They're left out where no such state was obtained in it, or its lowest isn't counted. A state isn't counted if a carrier has over 30% of its weight spread on the far half of the atoms, so shallow, hydrogen-like levels are missing, and such a donor or acceptor shows as charged across the gap. Nor is one in which the host breaks down at an extreme charge, by joining its anions with more holes than the parts bring or by further atoms leaving their sites, though most that have a milder charge's shape do count, as do most pairs with v_O at +2. Such states weren't searched in full. A state's energy is its cell's less the perfect cell's, with its electrons exchanged at the valence band's top and no reservoir for its atoms. Its nearest atoms are in Å from its middle. An atom's moment is the spin in its share of the cell, which can be a neighbour's dangling bond's. A small v is a vacancy.", "notes_with_values_in_HSE06_unless_they_name_another_method": ["Some of these results are doubtful; see the notes after them."], "band_gap_eV": {"HSE06": 3.14, "r2SCAN": 2.6}, "binding_energies": {"at_fixed_charge": [{"reaction": "Si_C(+1) + O_i(+1) + 2 h⁺ → Si_C–O_i(+4)", "binding_eV": {"HSE06": 3.22}}, {"reaction": "Si_C(+1) + O_i(+1) → Si_C–O_i(+2)", "binding_eV": {"HSE06": 2.71, "r2SCAN": 2.48, "r2SCAN_in_the_large_cell": 2.47}}, {"reaction": "Si_C(0) + O_i(0) → Si_C–O_i(0)", "binding_eV": {"HSE06": 0.64, "r2SCAN": 0.71, "r2SCAN_in_the_large_cell": 0.78}}, {"reaction": "Si_C(0) + O_i(-2) → Si_C–O_i(-2)", "binding_eV": {"HSE06": 0.09, "r2SCAN": 0.07, "r2SCAN_in_the_large_cell": 0.09}}], "by_fermi_level_in_HSE06": [{"fermi_level": "the valence band's top", "reaction": "Si_C(+1) + O_i(+1) → Si_C–O_i(+4) + 2 e⁻", "binding_eV": {"HSE06": 3.22}}, {"fermi_level": "mid-gap", "reaction": "Si_C(0) + O_i(0) → Si_C–O_i(0)", "binding_eV": {"HSE06": 0.64}}, {"fermi_level": "the conduction band's bottom", "reaction": "Si_C(0) + O_i(-2) → Si_C–O_i(-2)", "binding_eV": {"HSE06": 0.09}}], "between_neutral_defects_in_HSE06": {"binding_eV": {"HSE06": 0.64}, "with_their_carriers_in_the_crystal": []}}, "stable_charges_in_HSE06": [4, 2, 0, -2], "charge_transition_levels": [{"transition": "(+4/+2)", "above_valence_band_eV": {"HSE06": 0.25, "r2SCAN": -0.1, "r2SCAN_in_the_large_cell": -0.08}, "below_conduction_band_in_HSE06_eV": 2.89}, {"transition": "(+2/0)", "above_valence_band_eV": {"HSE06": 1.37, "r2SCAN": 0.94, "r2SCAN_in_the_large_cell": 0.93}, "below_conduction_band_in_HSE06_eV": 1.77}, {"transition": "(0/-2)", "above_valence_band_eV": {"HSE06": 2.77, "r2SCAN": 2.33, "r2SCAN_in_the_large_cell": 2.36}, "below_conduction_band_in_HSE06_eV": 0.37}], "levels_of_metastable_charges_between": [{"transition": "(+4/+3)", "above_valence_band_eV": {"HSE06": 0.43, "r2SCAN": -0.04}, "below_conduction_band_in_HSE06_eV": 2.71}, {"transition": "(+3/+2)", "above_valence_band_eV": {"HSE06": 0.08, "r2SCAN": -0.16}, "below_conduction_band_in_HSE06_eV": 3.06}, {"transition": "(+2/+1)", "above_valence_band_eV": {"HSE06": 1.64, "r2SCAN": 1.13}, "below_conduction_band_in_HSE06_eV": 1.5}, {"transition": "(+1/0)", "above_valence_band_eV": {"HSE06": 1.1, "r2SCAN": 0.76}, "below_conduction_band_in_HSE06_eV": 2.04}, {"transition": "(-1/-2)", "above_valence_band_eV": {"HSE06": 2.37, "r2SCAN": 2.0}, "below_conduction_band_in_HSE06_eV": 0.77}], "parts_alone": {"Si_C": {"stable_charges_in_HSE06": [1, 0], "charge_transition_levels": [{"transition": "(+1/0)", "above_valence_band_eV": {"HSE06": 0.3, "r2SCAN": 0.05, "r2SCAN_in_the_large_cell": 0.07}, "below_conduction_band_in_HSE06_eV": 2.84}]}, "O_i": {"stable_charges_in_HSE06": [1, 0, -2], "charge_transition_levels": [{"transition": "(+1/0)", "above_valence_band_eV": {"HSE06": 0.37, "r2SCAN": 0.06, "r2SCAN_in_the_large_cell": 0.1}, "below_conduction_band_in_HSE06_eV": 2.77}, {"transition": "(0/-2)", "above_valence_band_eV": {"HSE06": 2.49, "r2SCAN": 2.01, "r2SCAN_in_the_large_cell": 2.01}, "below_conduction_band_in_HSE06_eV": 0.65}], "levels_of_metastable_charges_between": [{"transition": "(-1/-2)", "above_valence_band_eV": {"HSE06": 1.64, "r2SCAN": 1.19}, "below_conduction_band_in_HSE06_eV": 1.5}]}}, "states": [{"method": "HSE06, with r²SCAN's change to the finer mesh in its energy", "charge": 4, "stable_for_fermi_levels_eV": [0.0, 0.25], "net_spin_μB": 0, "structure": "One Si lies between the sites, with 4 C at 1.78 to 1.90 Å and 4 Si at 2.26 to 2.45 Å. One Si lies between the sites, with 1 O at 1.68 Å, 2 C at 2.00 to 2.01 Å and 2 Si at 2.21 to 2.26 Å. One O lies 0.59 Å from a 4-fold site of C, with 3 Si at 1.68 to 1.82 Å. A 4-fold site of Si is empty, 1.18 Å from the Si, 1.17 Å from the Si and 2.00 Å from the O.", "energy_eV": {"HSE06": -948.533}, "of_which_Kumagai_Oba_correction_eV": 3.037, "nearest_atoms": ["Si 0.00 -0.18 -1.57", "Si 0.00 0.76 0.48", "O -0.01 -0.58 1.50", "C -1.44 0.86 -0.91", "C 1.45 0.86 -0.91", "C 0.00 -1.92 -1.16", "Si -1.63 -1.05 2.16", "Si 1.62 -1.03 2.17", "C 0.00 -0.03 -3.44", "Si 0.01 2.19 2.16", "Si 0.00 -2.04 -3.05", "Si -1.62 0.95 -3.02", "Si 1.63 0.96 -3.02", "C 1.54 -2.72 1.46"], "next_state_found": {"method": "HSE06, with r²SCAN's change to the finer mesh in its energy", "higher_by_eV": {"HSE06": 0.14}, "net_spin_μB": 0, "structure": "One O lies 0.72 Å from a 4-fold site of C, with 3 Si at 1.79 to 1.87 Å. One Si lies between the sites, with 3 C at 1.86 Å, 6 Si at 2.18 to 2.52 Å and 1 O at 2.34 Å. Those two atoms are 2.34 Å apart."}}, {"method": "HSE06, with r²SCAN's change to the finer mesh in its energy", "charge": 3, "stable_for_fermi_levels_eV": null, "net_spin_μB": 1, "structure": "One Si lies between the sites, with 1 O at 1.70 Å, 3 C at 1.95 to 2.40 Å and 3 Si at 2.20 to 2.39 Å. One O lies 0.87 Å from a 4-fold site of C, with 3 Si at 1.70 to 1.76 Å. Those two atoms are 1.70 Å apart. Its largest moments, in μB, are 0.20 on Si, 0.14 on Si and 0.13 on Si.", "energy_eV": {"HSE06": -948.106}, "of_which_Kumagai_Oba_correction_eV": 1.812}, {"method": "HSE06, with r²SCAN's change to the finer mesh in its energy", "charge": 2, "stable_for_fermi_levels_eV": [0.25, 1.37], "net_spin_μB": 0, "structure": "One O lies 0.93 Å from a 4-fold site of C, with 3 Si at 1.71 to 1.73 Å. One Si lies between the sites, with 1 O at 1.71 Å, 2 C at 2.03 to 2.40 Å and 3 Si at 2.11 to 2.34 Å. Those two atoms are 1.71 Å apart.", "energy_eV": {"HSE06": -948.025}, "of_which_Kumagai_Oba_correction_eV": 0.867, "nearest_atoms": ["O -0.78 0.02 0.35", "Si 0.78 -0.02 -0.35", "Si -0.39 1.64 0.81", "Si -1.84 -1.30 0.67", "C 1.30 1.92 -0.09", "Si 1.77 -1.53 0.75", "Si -0.01 -0.42 -2.35", "C 3.12 -0.48 -0.09", "C -1.76 2.36 -0.09", "C -3.28 -0.42 -0.07"], "next_state_found": {"method": "HSE06, with r²SCAN's change to the finer mesh in its energy", "higher_by_eV": {"HSE06": 0.29}, "net_spin_μB": 0, "structure": "One O lies 0.91 Å from a 4-fold site of C, with 3 Si at 1.68 to 1.73 Å. One Si lies 0.95 Å from a 4-fold site of C, with 1 O at 1.68 Å, 3 C at 2.05 to 2.55 Å and 3 Si at 2.13 to 2.34 Å. Those two atoms are 1.68 Å apart."}}, {"method": "HSE06, with r²SCAN's change to the finer mesh in its energy", "charge": 1, "stable_for_fermi_levels_eV": null, "net_spin_μB": 1, "structure": "One O lies between the sites, with 3 Si at 1.63 to 1.96 Å. One Si lies 0.52 Å from a 4-fold site of C, with 1 O at 1.63 Å and 3 Si at 2.12 to 2.28 Å. Those two atoms are 1.63 Å apart. Its largest moments, in μB, are 0.34 on Si and 0.17 on Si.", "energy_eV": {"HSE06": -946.384}, "of_which_Kumagai_Oba_correction_eV": 0.279}, {"method": "HSE06, with r²SCAN's change to the finer mesh in its energy", "charge": 0, "stable_for_fermi_levels_eV": [1.37, 2.77], "net_spin_μB": 0, "structure": "One O lies between the sites, with 2 Si at 1.58 to 1.61 Å. One Si lies 0.45 Å from a 4-fold site of C, with 1 O at 1.61 Å and 3 Si at 2.12 to 2.14 Å. Those two atoms are 1.61 Å apart.", "energy_eV": {"HSE06": -945.285}, "of_which_Kumagai_Oba_correction_eV": 0, "nearest_atoms": ["O 0.60 -0.07 0.54", "Si -0.60 0.07 -0.54", "Si 1.71 -1.20 0.51", "Si -0.21 -0.15 -2.61", "Si -2.09 -1.17 0.35", "Si -0.35 2.01 0.34", "C 1.47 -1.15 2.37", "Si -0.17 -0.15 2.70", "C 2.98 -0.16 -0.35", "C -0.26 1.70 2.21"], "next_state_found": {"method": "HSE06, with r²SCAN's change to the finer mesh in its energy", "higher_by_eV": {"HSE06": 0.13}, "net_spin_μB": 0, "structure": "One Si lies 0.41 Å from a 4-fold site of C, with 1 O at 1.60 Å and 3 Si at 2.12 to 2.14 Å. One O lies between the sites, with 2 Si at 1.58 to 1.60 Å. Those two atoms are 1.60 Å apart."}}, {"method": "HSE06, with r²SCAN's change to the finer mesh in its energy", "charge": -1, "stable_for_fermi_levels_eV": null, "net_spin_μB": 1, "structure": "One O lies between the sites, with 4 Si at 1.82 to 1.90 Å and 2 C at 2.34 Å. One Si lies on a 4-fold site of C, with 1 O at 1.82 Å and 4 Si at 2.15 to 2.24 Å. Those two atoms are 1.82 Å apart. Its largest moments, in μB, are 0.21 on Si, 0.17 on Si, 0.17 on Si and 0.14 on O.", "energy_eV": {"HSE06": -942.114}, "of_which_Kumagai_Oba_correction_eV": 0.051}, {"method": "HSE06, with r²SCAN's change to the finer mesh in its energy", "charge": -2, "stable_for_fermi_levels_eV": [2.77, 3.14], "net_spin_μB": 0, "structure": "One O lies between the sites, with 4 Si at 1.74 to 2.21 Å. One Si lies on a 4-fold site of C, with 4 Si at 2.14 to 2.16 Å and 1 O at 2.21 Å. Those two atoms are 2.21 Å apart.", "energy_eV": {"HSE06": -939.749}, "of_which_Kumagai_Oba_correction_eV": 0.438, "nearest_atoms": ["O 0.00 -0.88 -0.67", "Si 0.00 0.88 0.67", "Si -1.42 -1.74 -1.20", "Si 1.42 -1.73 -1.20", "Si 0.00 0.78 -1.49", "Si 0.01 2.87 1.43", "Si 1.75 -0.17 1.38", "Si -1.75 -0.18 1.38", "C 0.00 -2.82 -1.95", "C -1.68 0.01 -2.02", "C 1.68 0.01 -2.02", "C 1.64 -1.91 0.72", "C -1.64 -1.92 0.72"], "next_state_found": {"method": "HSE06, with r²SCAN's change to the finer mesh in its energy", "higher_by_eV": {"HSE06": 0.12}, "net_spin_μB": 0, "structure": "One O lies between the sites, with 4 Si at 1.68 to 1.80 Å. One Si lies on a 4-fold site of C, with 4 Si at 2.14 to 2.18 Å. Those two atoms are 3.87 Å apart."}}], "search": {"charges_tried": [-4, -3, -2, -1, 0, 1, 2, 3, 4, 5, 6], "r2SCAN_relaxations_in_the_small_cell": 688, "r2SCAN_relaxations_in_the_main_cell": 66, "HSE06_relaxations": 29}, "host_crystal": {"lattice": "relaxed in r²SCAN", "primitive_cell_Å": ["3.0775 0.0000 0.0000", "-1.5388 2.6652 0.0000", "0.0000 0.0000 10.0765"], "atoms_Å": ["Si 0.0000 0.0000 10.0762", "Si 0.0000 0.0000 5.0380", "Si 0.0000 1.7768 2.5194", "Si 1.5388 0.8884 7.5577", "C 0.0000 0.0000 1.8885", "C 0.0000 0.0000 6.9268", "C 0.0000 1.7768 4.4143", "C 1.5388 0.8884 9.4526"], "static_permittivity_in_r2SCAN_xx_yy_zz": [9.7, 9.7, 10.4], "supercells": {"small": {"atoms": 96, "nearest_image_Å": 10.7}, "main": {"atoms": 160, "nearest_image_Å": 12.3, "matrix": [[0, 4, 0], [2, -1, -1], [-5, -2, 0]], "k_point": [0.188, 0.145, 0.25]}, "large": {"atoms": 320, "nearest_image_Å": 15.9}}}, "notes_on_the_results": {"notes_with_values_in_HSE06_unless_they_name_another_method": ["Si_C–O_i(+4) has more of the host's atoms off their sites than at 0, so its further carriers may be held by the rearranged host as much as by the defect.", "Si_C–O_i(+4) has a charge correction of 3.0 eV, so its energy is less sure."]}, "run_times": ["search of many r²SCAN relaxations, four at a time, in the small cell, 15 runs (96 to 97 atoms): 684 to 1,681 s each on 16 vCPUs (AMD EPYC, Intel Xeon).", "r²SCAN relaxation, in the main cell, 67 runs: 28 to 233 s each on 8 vCPUs (AMD EPYC, Intel Xeon).", "HSE06 band edges, in the primitive cell (8 atoms): 8 s on 32 vCPUs (AMD EPYC).", "r²SCAN band edges, in the primitive cell, 2 runs (8 atoms): 6 to 10 s each on 32 vCPUs (AMD EPYC).", "HSE06 relaxation, in the main cell, 30 runs: 5 to 15 s each on one H100.", "r²SCAN single point, in the main cell on 2×2×2 k-points, 43 runs: 31 to 96 s each on 16 vCPUs (AMD EPYC, Intel Xeon).", "r²SCAN single point, in the main cell, 19 runs: 20 to 58 s each on 8 vCPUs (AMD EPYC, Intel Xeon).", "r²SCAN relaxation, in the large cell: 31 s on 32 vCPUs (AMD EPYC).", "r²SCAN relaxation, in the large cell, 4 runs: 5 to 6 s each on one H100."]}